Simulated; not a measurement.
{"formula": "Ti4Mn3Ru", "space_group": "Pmmm", "property": "optical response and colour of a metal", "method": {"name": "r²SCAN", "program": "dft", "known_error": "In our tests on 21 metals, its reflectance near 633 nm missed the measured one by 4 percentage points in the median, but by 19 to 28 in copper, TiN and AuAl₂, and in an earlier test by 38 in VN."}, "notes": ["The spectrum is that of independent particles, without local fields or spin–orbit coupling. The free electrons' damping isn't calculated, but taken as 0.1 eV. The transitions between bands are smeared by 0.1 eV, and their lifetimes, which would smooth peaks and dips, are left out.", "A reflectance is a flat surface's at normal incidence, and the colour is that of its mirror reflection in daylight. They and ε are means over polarisations. The film is free-standing and has that mean ε, and the sunlight is AM1.5G. The sphere is far smaller than the wavelength, and a value for a range is a mean over photon energy. The dip is the lowest clear local minimum from 390 to 750 nm, and its place is only rough.", "These are the figures of the magnetic order that is given, and can change much with that order. The plasma energy and colour can be far off if the moments are false.", "The lowest plasmon is taken as the first energy at which ε₁ rises through zero with an ε₂ under 2, or under 5 if that zero is sharp. The strongest peak of energy loss can lie far higher. Over 8 eV ε₁ often grazes zero, so the plasmon can be many eV wide, and another zero could have counted. Its energy hasn't been tested against measurement.", "The remaining notes are on the crystal's structure and ground state.", "r²SCAN can give a metal moments that are too large, or that the real one lacks, and can choose the wrong order."], "values": {"unscreened_plasma_energy_of_free_electrons_eV": 4.35, "least_unscreened_plasma_energy_over_polarisations_eV": 3.5, "polarisation_of_plasmon_and_onset": "along a", "lowest_plasmon_eV": 10.04, "interband_onset_eV": null, "reflectance_percent": {"450 nm": 50, "550 nm": 50, "633 nm": 51, "650 nm": 51}, "permittivity_at_633_nm": {"ε1": 5.0, "ε2": 20}, "dip_in_reflectance": {"wavelength_nm": 480, "reflectance_percent": 48}, "interband_ε2": {"0.5 eV": 70, "0.75 eV": 51, "1 eV": 38, "1.25 eV": 27, "1.5 eV": 22, "2 eV": 20, "3 eV": 21, "5 eV": 12}, "colour_CIELAB": {"L*": 76, "a*": 1, "b*": 1, "C*": 1}, "sunlight_absorbed_by_an_opaque_piece_percent": 43, "daylight_through_a_10_nm_film_percent": 22, "width_of_hyperbolic_range_eV": 0.0, "absorption_of_a_small_sphere_in_water_um2_per_um3": {"400 to 700 nm": 11, "700 to 1350 nm": 5.4}, "mean_interband_ε2_from_800_to_2500_nm": 39}, "structure": {"cell": {"a": 3.04, "b": 4.278, "c": 8.601}, "sites": [["Ti", "1a", 0, 0, 0], ["Ti", "1c", 0, 0, 0.5], ["Ti", "2r", 0, 0.5, 0.2498], ["Mn", "1f", 0.5, 0.5, 0], ["Mn", "2s", 0.5, 0, 0.2437], ["Ru", "1h", 0.5, 0.5, 0.5]], "relaxed_in": "r²SCAN", "starting_structure": "a calculated one from the Alexandria database"}, "ground_state": {"method": "r²SCAN", "program": "dft", "energy_above_hull_meV_per_atom": 1, "magnetic_order": "ferrimagnetic"}, "notes_on_the_results": {"notes": ["The free electrons' plasma energy is 4.35 eV (5.1 along a, 4.3 along b and 3.5 along c). The plasmon is given for light polarised along a, where the crystal conducts best. That polarisation's ε₁ first rises through zero at 1.42 eV, but with an ε₂ of 24 that is too damped to count as a plasmon. The lowest zero that is sharp, or has little loss, is the plasmon at 10.04 eV.", "Up to 8 eV, the mean ε₂ of the transitions between bands has a local peak of 26 at 3.8 eV. For light polarised along a, the ε₂ of the transitions between bands is already over 1 at 0.3 eV, the lowest energy that is looked at, so no onset is given. A clear window, in which it stays under 1 just above the plasmon, is looked for only where the plasmon lies under 5 eV.", "At 633 nm, depending on the polarisation, it reflects 52% along a, 50% along b and 50% along c, a contrast of 2 points.", "The absorption of a small sphere of it in water has no strong, clear peak between 0.5 and 5 eV, but rises to 36 μm² per μm³ by 5 eV. The sphere's plasmon needs ε₁ near −3.5 and a small ε₂.", "From 1.43 eV to 1.57 eV, ε₁ is negative for one polarisation and positive for another. But to count as hyperbolic it has to be larger in size than ε₂ in both, and no such range is 0.05 eV wide. Within that stretch it comes nearest at 1.51 eV, where ε is 1.5 + 23i along a, 0.32 + 21i along b and −1.6 + 23i along c."]}, "run_times": {"this_property": ["r²SCAN single point with independent-particle optics (8 atoms, 800 k-points, 400-point k-mesh for the optics, 133 bands, k·p interpolation between the k-points, spin-polarised): 92 s on 16 vCPUs (Intel Xeon)."]}}